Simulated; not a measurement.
{"formula": "La3Ru2Sn3", "space_group": "C2/m", "property": "electric field gradients and quadrupole couplings", "method": {"name": "r²SCAN", "program": "dft", "known_error": "In our tests on 74 crystals, 83 quadrupole couplings of various elements lay typically 10% from the measured ones, and within 25% four times in five, though small ones can be far off."}, "notes": ["The gradients are for atoms at rest. Vzz is the tensor's principal value of largest size. A coupling is the size of eQVzz/h, for the isotope's tabulated quadrupole moment Q (Stone, IAEA, INDC(NDS)-0833, 2021). A site's number counts its element's sites in the structure's order.", "Spin–orbit coupling is left out, which can move the gradients at and beside Sn. In our tests it moved some heavy elements' by next to nothing, and Bi's in Bi₂Se₃ by over half."], "caution": "Some of these results are doubtful; see the notes after them.", "structure": {"cell": {"a": 16.809, "b": 4.826, "c": 5.199, "beta": 98.56}, "sites": [["La", "2a", 0, 0, 0], ["La", "4i", 0.1684, 0, 0.5737], ["Ru", "4i", 0.2074, 0, 0.0963], ["Sn", "2d", 0, 0.5, 0.5], ["Sn", "4i", 0.3598, 0, 0.9477]], "relaxed_in": "r²SCAN", "starting_structure": "a calculated one from the Alexandria database"}, "values": {"sites": {"La1": {"Vzz_1e21_V_per_m2": 10.9, "asymmetry": 0.81, "Vzz_axis": "along c", "isotope": "139La", "quadrupole_coupling_size_MHz": 54.5, "highest_NQR_line_MHz": 10.9}, "La2": {"Vzz_1e21_V_per_m2": 10.9, "asymmetry": 0.19, "Vzz_axis": "at 18° to its shortest bond (to Ru)", "isotope": "139La", "quadrupole_coupling_size_MHz": 54.5, "highest_NQR_line_MHz": 11.6}, "Ru": {"Vzz_1e21_V_per_m2": 17.0, "asymmetry": 0.42, "isotope": "101Ru", "quadrupole_coupling_size_MHz": 189, "highest_NQR_line_MHz": 54.8}, "Sn1": {"Vzz_1e21_V_per_m2": -23.0, "asymmetry": 0.21}, "Sn2": {"Vzz_1e21_V_per_m2": -20.8, "asymmetry": 0.95}}}, "ground_state": {"method": "r²SCAN", "program": "dft", "energy_above_hull_meV_per_atom": 21, "magnetic_order": "none"}, "notes_on_the_results": {"notes": ["At Ru, Sn1 and Sn2, a coarser mesh of k-points may change the gradient by up to a quarter, or by 0.04 × 10²¹ V/m² where it is small.", "Where the asymmetry is near 1, Vzz's sign and axis say little."]}, "run_times": {"this_property": ["r²SCAN single point with electric field gradients, 2 runs (8 atoms): 18 s (972 k-points) and 33 s (2,000 k-points) on 16 vCPUs (AMD EPYC)."]}}